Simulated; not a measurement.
{"formula": "YMg6Zr", "space_group": "P4/mmm", "property": "electric field gradients and quadrupole couplings", "method": {"name": "r²SCAN", "program": "dft", "known_error": "In our tests on 74 crystals, none a known magnet or with a U, 83 quadrupole couplings lay typically 10% from the measured ones, but small ones can be far off, and in four salts with nearly degenerate d orbitals Fe's Mössbauer splittings were mostly 1.6 to 3 times too large."}, "notes": ["The gradients are for atoms at rest. Vzz is the tensor's principal value of largest size. A coupling is the size of eQVzz/h, for the isotope's tabulated quadrupole moment Q (Stone, IAEA, INDC(NDS)-0833, 2021). A site's number counts its element's sites in the structure's order.", "The gradients are those of the magnetic state, whose order, uneven filling of the orbitals or slight distortion can give a site a gradient or an asymmetry that the structure's symmetry forbids. Where it makes a site's atoms differ, the largest is given. An NQR line leaves out the hyperfine field of that order, which would split it.", "The remaining notes are on the crystal's structure and ground state.", "r²SCAN can give a metal moments that are too large, or that the real one lacks, and can choose the wrong order."], "caution": "Some of these results are doubtful; see the notes after them.", "structure": {"cell": {"a": 4.598, "c": 8.966}, "sites": [["Y", "1a", 0, 0, 0], ["Mg", "1c", 0.5, 0.5, 0], ["Mg", "1d", 0.5, 0.5, 0.5], ["Mg", "4i", 0, 0.5, 0.2594], ["Zr", "1b", 0, 0, 0.5]], "relaxed_in": "r²SCAN", "starting_structure": "a calculated one from the Alexandria database"}, "values": {"sites": {"Y": {"Vzz_1e21_V_per_m2": 1.12, "asymmetry": 0.0}, "Mg1": {"Vzz_1e21_V_per_m2": 0.94, "asymmetry": 0.0, "Vzz_axis": "along c", "isotope": "25Mg", "quadrupole_coupling_size_MHz": 4.54, "highest_NQR_line_MHz": 1.36}, "Mg2": {"Vzz_1e21_V_per_m2": 1.56, "asymmetry": 0.0, "Vzz_axis": "along c", "isotope": "25Mg", "quadrupole_coupling_size_MHz": 7.49, "highest_NQR_line_MHz": 2.25}, "Mg3": {"Vzz_1e21_V_per_m2": 1.04, "asymmetry": 0.26, "Vzz_axis": "at right angles to c", "isotope": "25Mg", "quadrupole_coupling_size_MHz": 5.03, "highest_NQR_line_MHz": 1.49}, "Zr": {"Vzz_1e21_V_per_m2": -3.57, "asymmetry": 0.0, "isotope": "91Zr", "quadrupole_coupling_size_MHz": 15.2, "highest_NQR_line_MHz": 4.56}}}, "ground_state": {"method": "r²SCAN", "program": "dft", "energy_above_hull_meV_per_atom": 21, "magnetic_order": "antiferromagnetic"}, "notes_on_the_results": {"notes": ["At Y and Zr, a coarser mesh of k-points may change the gradient by up to a quarter, or by 0.04 × 10²¹ V/m² where it is small.", "The remaining notes are on the crystal's structure and ground state.", "Learned potentials relaxed some other structures of this formula and put them higher, and DFT didn't calculate them, so one may still be lower."]}, "run_times": {"this_property": ["r²SCAN single point with electric field gradients, 2 runs (16 atoms, spin-polarised): 23 s (256 k-points) and 32 s (490 k-points) on 16 vCPUs (AMD EPYC)."]}}